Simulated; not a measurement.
{"formula": "Li4InF7", "space_group": "F-43m", "property": "refractive index and optical absorption", "method": {"name": "r²SCAN by independent particles, moved to HSE06's gap, without excitons, local fields, phonons or spin–orbit coupling", "program": "dft", "known_error": "In our tests on 54 crystals with direct gaps over 1.2 eV, it missed the refractive index measured below the gap by 3% on average, while Abbe numbers were about a quarter too high, and absorption near the edge was often only half the measured."}, "notes": ["The onsets rest on HSE06's gap, which is too narrow in such halides, and leave out excitons, which lower a real edge and so take back part of that error. In our tests on five, that gap lay from 1.5 eV under the measured edge of absorption to 0.3 above it.", "The remaining notes are on the crystal's structure and ground state.", "The gap of a halide in r²SCAN is typically 25 to 35% too narrow, by our tests."], "structure": {"cell": {"a": 8.476}, "sites": [["Li", "16e", 0.3741, 0.3741, 0.3741], ["In", "4a", 0, 0, 0], ["F", "4c", 0.25, 0.25, 0.25], ["F", "24f", 0.2465, 0, 0]], "relaxed_in": "r²SCAN", "starting_structure": "a calculated one, made by putting other elements into a structure from the Materials Project or the Crystallography Open Database and relaxing it with the learned potential PET-OMat"}, "values": {"refractive_index_at_long_wavelengths": 1.35, "electronic_permittivity": 1.83, "refractive_index_at_589_nm": 1.36, "abbe_number": 95, "onset_of_direct_absorption_at_1_per_μm_eV": 8.37, "onset_above_band_gap_eV": 0.26, "onset_of_direct_absorption_at_10_per_μm_eV": 8.75, "direct_absorption_at_589_nm_per_μm": 0, "efficiency_of_an_ideal_solar_cell_0.5_μm_thick_by_direct_absorption_percent": 0.0}, "ground_state": {"method": "r²SCAN", "program": "dft", "energy_above_hull_meV_per_atom": 18, "magnetic_order": "none"}, "notes_on_the_results": {"notes": ["Every transition is moved up by 1.48 eV, which makes the least direct gap 8.11 eV, as in HSE06. That is also its band gap.", "The transition across r²SCAN's least direct gap, at Γ, is forbidden or nearly so: its Kane energy 2|p|²/m is under 0.01 eV. The first transition at that point whose mean Kane energy is 1 eV or more lies 0.26 eV higher.", "Up to 15 eV, the mean ε₂, smoothed by 0.1 eV, has peaks of 1.2 at 9.7 eV, 0.93 at 10.8 eV, 0.93 at 11.8 eV and 1.4 at 14.0 eV."]}, "run_times": {"this_property": ["HSE06 single point (12 atoms, 4×4×4 k-mesh): 9 s on 16 vCPUs (Intel Xeon).", "r²SCAN single point with independent-particle optics (12 atoms, 5×5×5 k-mesh, 76 bands, k·p interpolation between the k-points): 32 s on 4 vCPUs (Intel Xeon).", "r²SCAN single point with independent-particle optics (12 atoms, 5×5×5 k-mesh, 1 k-point for the optics, 26 empty bands): 13 s on 4 vCPUs (Intel Xeon).", "Together these used 5.4 vCPU-minutes."]}}